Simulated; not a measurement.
{"formula": "Mg2RuIrP2", "space_group": "Ibam", "property": "orbital make-up of the electronic states", "method": {"name": "r²SCAN, with Löwdin's projections of the states", "program": "our DFT code", "known_error": "In our tests on 61 crystals, our DFT code and VASP agreed within 0.05 eV on a centre and 1 point on a share nine times in ten, but another choice of orbitals often changes a share by 10 to 60% of itself, and typically moves a centre by 0.1 eV, or by 0.3 for an early metal's d and 0.7 for a metal's p."}, "notes": ["Our DFT code projects the states on free atoms' orbitals, made orthogonal by Löwdin's method, and our own script averages over energy, so counts and shares are approximate.", "A shell's centre is the mean energy of the middle 80% of its filled states, over all its element's atoms, and its marks are the means around their 10% and 90% points. Its count includes its share of the bonds, so a formally empty shell has one too.", "Energies are from the Fermi level, and states are counted down to −12 eV, or −17 for P 3p. A shell may have gaps between its marks, so its centre is a mean and needn't be a level. Weight in a distant band can pull a mark far out, and the centre too.", "Densities of states are of both spins, and are converged to about 5%, except beside narrow peaks and in dips. Those at the Fermi level are averaged over about 0.1 eV, so beside a steep edge they take in its tail.", "The rest of the states lies in shells that aren't named, such as most elements' outer s, or in no orbital, as between the atoms. Most metals' empty p shells aren't projected on, so their neighbours' counts and shares take in part of that weight.", "These states are calculated without spin–orbit coupling, which would split Ir 5d."], "values": {"filled_shells": {"Ru 4d": {"electrons_per_atom": 7.5, "centre_eV": -3.3, "lower_mark_eV": -6.3, "upper_mark_eV": -1.1}, "Ir 5d": {"electrons_per_atom": 8.0, "centre_eV": -3.94, "lower_mark_eV": -6.6, "upper_mark_eV": -1.6}, "P 3p": {"electrons_per_atom": 4.0, "centre_eV": -5.22, "lower_mark_eV": -7.4, "upper_mark_eV": -1.7}}, "states_at_the_fermi_level_per_eV_per_atom": 0.34, "mean_states_per_eV_per_atom_in_ranges_from_the_fermi_level": {"−1.5 to 0 eV": 0.35, "−0.3 to 0 eV": 0.41, "0 to 0.3 eV": 0.29, "0 to 1.5 eV": 0.49}, "shares_at_the_fermi_level_percent": {"P 3p": 28, "Ru 4d": 25, "Ir 5d": 13, "the rest": 34}, "states_at_the_fermi_level_per_eV_per_atom_of_its_element": {"Ru 4d": 0.51, "Ir 5d": 0.26, "P 3p": 0.28}}, "structure": {"cell": {"a": 5.654, "b": 11.795, "c": 5.648}, "sites": [["Mg", "8j", 0.2458, 0.3343, 0], ["Ru", "4a", 0, 0, 0.25], ["Ir", "4b", 0.5, 0, 0.25], ["P", "8j", 0.2386, 0.1142, 0]], "relaxed_in": "r²SCAN", "starting_structure": "a calculated one from the Alexandria database"}, "ground_state": {"method": "r²SCAN", "program": "our DFT code", "energy_above_hull_meV_per_atom": 111, "magnetic_order": "none"}, "notes_on_the_results": {"notes": ["Within 1.5 eV of the Fermi level the density of states, per eV and atom and averaged over about 0.1 eV, is highest (0.80) at +1.20 eV. Within 1.5 eV of the Fermi level it is lowest (0.15) at −1.35 eV."]}, "run_times": {"this_property": ["Our DFT code, r²SCAN single point with density of states (12 atoms, 7×7×7 k-mesh, 13×13×13 k-mesh for the density of states): 25 s on 16 vCPUs (AMD EPYC)."]}}